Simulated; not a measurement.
{"formula": "Na3Ca2EuBiSb2", "space_group": "Amm2", "property": "magnetic ordering temperature, exchange couplings and magnons", "method": {"name": "r²SCAN+U (U = 5.4 eV on Eu) linear response, with a classical Monte Carlo", "program": "The DFT code and UppASD 6.0.2", "known_error": "It gave 0.5 to 2.9 times the measured one, and came within a quarter for none."}, "notes": ["These values belong to the calculated collinear order, which may well not be the real one, and another order would have others.", "The spins are turned slightly, with all the electrons free to relax, and the energy is mapped on E = −Σ J e·e over pairs of unit vectors, so a positive J favours parallel spins.", "The model leaves out anisotropy, which can hold a collinear order against a small gain.", "The Curie–Weiss temperature is much rougher than an ordering temperature, and can have the wrong sign where couplings compete.", "A coupling's neighbours are the number of such pairs that an atom of its first site has, on average.", "With the same couplings, quantum spins S would have mean-field and Curie–Weiss temperatures (S + 1)/S times as large as these classical ones.", "The model leaves out the spins' dipolar energy, which matters where they order at a few kelvin.", "With a U the couplings and magnons may still be too strong. Classical spins order too low, which can hide that in the temperature.", "The values leave out spin–orbit coupling.", "The remaining notes are on the crystal's structure and ground state.", "r²SCAN can make the volume of a compound of divalent Eu 5% too small.", "r²SCAN puts europium's filled 4f states too high, so the real gap may be much wider than r²SCAN's.", "The ground state's two gaps alone don't show whether spin–orbit coupling has inverted the bands.", "With spin–orbit coupling a gap in r²SCAN+rVV10 is usually too narrow, unless the bands are inverted, so it needn't be nearer the real one than the gap without.", "r²SCAN+rVV10 can choose the wrong magnetic order, or give one to a crystal that really has none."], "caution": "Some of these results are doubtful; see the notes after them.", "values": {"curie_temperature_K": null, "mean_field_temperature_K": null, "curie_weiss_temperature_K": -3.5, "model_keeps_the_order": false, "magnon_bandwidth_meV": null, "mean_spins_with_what_they_induce_μB": {"Eu": 7.0}, "chief_couplings": [{"pair": "Eu–Eu", "distance_Å": 4.74, "neighbours": 2, "J_meV": 0.09}, {"pair": "Eu–Eu", "distance_Å": 7.99, "neighbours": 2, "J_meV": -0.35}, {"pair": "Eu–Eu", "distance_Å": 8.06, "neighbours": 4, "J_meV": -0.02}, {"pair": "Eu–Eu", "distance_Å": 9.29, "neighbours": 4, "J_meV": -0.04}, {"pair": "Eu–Eu", "distance_Å": 9.48, "neighbours": 2, "J_meV": -0.13}]}, "structure": {"cell": {"a": 4.738, "b": 14.01, "c": 7.99}, "sites": [["Na", "2a", 0, 0, 0], ["Na", "4d", 0, 0.1226, 0.3678], ["Ca", "4e", 0.5, 0.21, 0.0371], ["Eu", "2b", 0.5, 0, 0.6695], ["Bi", "2b", 0.5, 0, 0.2424], ["Sb", "4d", 0, 0.1689, 0.7472]], "relaxed_in": "r²SCAN+rVV10", "starting_structure": "a calculated one from the Open Quantum Materials Database"}, "ground_state": {"method": "r²SCAN+rVV10", "program": "dft", "energy_above_hull_meV_per_atom": 4, "magnetic_order": "ferromagnetic", "kind_of_order_is_decided_in_this_method": false}, "notes_on_the_results": {"notes": ["Europium's couplings are weak, so they can be sensitive to the PAW data, to the U, and to the orbitals on which that acts, which here are orthogonalised pseudo-atomic ones.", "In this calculation it is an insulator.", "All of one atom's couplings add up to: Eu −0.90 meV. The model fades them out between 7 and 14 Å, and each sum is of the faded ones, though the chief couplings are given whole.", "Cooled in UppASD, the model ends in a spiral or canted state, 0.91 meV per spin below this order. In that state the Eu–Eu pairs at 7.99 Å that are parallel in this order have a mean cosine of −1.00, and the Eu–Eu pairs at 9.48 Å that are parallel in this order have a mean cosine of −0.71.", "In a classical Monte Carlo (UppASD) the cooled state orders at 1.2 K, against 3.5 K in mean field. Since that state isn't the collinear order that was calculated, neither of its temperatures is given as a value. Couplings from small turns may not hold so far from the calculated order, so they suggest only that turning some spins would lower it. In one direction its order has next to no stiffness, since its layers or chains are hardly coupled or since couplings cancel, and a lone layer or chain of such spins never quite orders. So the Monte Carlo's figure is only an estimate: the temperature at which the order spreads across the finite sample that was simulated, or across one of its layers. Whether and where the real crystal orders would depend on its anisotropy and on quantum fluctuations, which are left out.", "The response is on a k-mesh of 175 points, with a smearing of 0.05 eV.", "The remaining notes are on the crystal's structure and ground state.", "The magnetic order is undecided, since the lowest states are too close to rank with confidence.", "The gap depends on the order: in r²SCAN+rVV10 and on the same k-points, another state, with opposed spins and no net moment, has a gap that is 0.11 eV wider."]}, "run_times": {"this_property": ["r²SCAN+U single point (9 atoms, 60 k-points, spin-polarised, light settings): 34 s on 4 vCPUs (Intel Xeon).", "r²SCAN+U single point with exchange couplings (9 atoms, 175 k-points, spin-polarised): 4.8 min on 16 vCPUs (Intel Xeon).", "UppASD, classical Heisenberg Monte Carlo temperature scan with the model's ground state (1 spin and 19 couplings per cell, supercells of some thousands of spins): 2.5 min on 2 vCPUs (Intel Xeon).", "Together these used 85 vCPU-minutes."]}}